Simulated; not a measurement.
{"formula": "CuMgVO4", "space_group": "Cmcm", "property": "point defect", "of": {"defect": "Al on Mg's site"}, "method": {"name": "DD-RSH-CAM supercell at one k-point, with the atoms held where r²SCAN left them after a search in PBEsol, and corrected for its size", "program": "Our DFT code for the hybrid's energies, with VASP 6.6.1 for the search and the defect's orbitals, our DFT code for the band gap and the permittivities, and pydefect 0.10.1 for the correction", "known_error": "Seventeen donors' levels were 0.19 eV from measured ones on average, but the six deeper than 0.1 eV were 0.4 off and the worst 1.7. Those checks against measurement, and any on this hybrid's levels in the notes, took its energies from VASP, and weren't repeated with our DFT code's, which are used here."}, "notes": ["Charges from +1 to −1 were calculated, in a supercell of 84 atoms whose images lie 9.6 Å apart. There, at one mean-value k-point, away from Γ, VASP relaxed ten defect structures with PBEsol, and then, with r²SCAN, the best at each charge that the defect held. A relaxation stops, often at its first step in the second functional, once it is predicted to gain under 4 meV more in the first or 8 meV in the second, and that gain is counted. One that runs out of steps may have up to 50 meV left. The size correction (after Kumagai and Oba) uses a static permittivity of 9.6 to 16.5 by axis.", "Only the nearest neighbours are listed, so longer bonds may be left out.", "The remaining notes are on the crystal's structure and ground state.", "r²SCAN binds monovalent Cu in oxides too weakly against divalent Cu and the metal, by about 0.1 eV for each Cu atom in our test against measurement. So it makes Cu₂O unstable against CuO and Cu, though the real one is stable.", "r²SCAN puts Cu's and Ag's filled d levels too high, so such a compound's gap is typically 0.8 to 1.5 eV too narrow, and can close."], "caution": "Some of these results are doubtful; see the notes after them.", "values": {"host_band_gap_eV": 4.08, "stable_charges": [1, 0], "further_charges_may_be_stable": true, "transition_levels": [{"charges": "+1/0", "above_valence_band_eV": 2.13, "below_conduction_band_eV": 1.94}]}, "structure": {"cell": {"a": 5.7, "b": 8.624, "c": 6.246}, "sites": [["Cu", "4c", 0, 0.3362, 0.25], ["Mg", "4a", 0, 0, 0], ["V", "4c", 0, 0.6436, 0.25], ["O", "8f", 0, 0.2412, 0.5299], ["O", "8g", 0.2479, 0.0231, 0.25]], "relaxed_in": "r²SCAN", "starting_structure": "a calculated one from the Materials Project"}, "ground_state": {"method": "r²SCAN", "program": "our DFT code", "energy_above_hull_meV_per_atom": 19, "magnetic_order": "none"}, "notes_on_the_results": {"notes": ["VASP then ran DD-RSH-CAM on four of the defect's structures and on the perfect cell, with the atoms held. Those are the states that were stable in r²SCAN or might become so, and the hybrid hasn't tested any other charge. The valence-band top is the perfect cell's highest level, moved by r²SCAN's step from its k-point to the true top, and the gap of 4.1 eV is DD-RSH-CAM's by our DFT code. DD-RSH-CAM's share of exact exchange falls from 100% at short range to 18% at long range, which is the inverse of the crystal's electronic permittivity, and is half way between at 0.3 Å. Where a band edge is made of d levels whose shell isn't full, DD-RSH-CAM's gap can be far too wide: by 1 to 3 eV in the monoxides from MnO to NiO (Liu et al., 2020, J. Phys.: Condens. Matter 32, 015502). In our tests it is 0.7 eV too wide in TiO₂, whose shell is empty, and in LiCoO₂, whose cobalt has no moment, it is 6.5 eV where HSE06 gives 4.2. In our tests DD-RSH-CAM gives Cu₂O its measured gap, but makes those of CuCl, CuBr and CuI 0.5 to 0.8 eV too wide. Our DFT code then ran each of VASP's DD-RSH-CAM supercells again, with its own PAW files, starting from VASP's spins, and sought no other spin. The hybrid's energies and forces, the potentials for its size corrections and the perfect cell's levels are all our DFT code's. VASP's runs give only the shapes and heights of the defect's orbitals, which decide whether a state counts, and the atoms' shares of the spin.", "As the Fermi level rises through the gap, the defect's charge goes from +1 to 0. (+1/0) lies 2.13 eV above the valence-band top and 1.94 eV below the conduction-band bottom. No negative state was found to be stable in the gap (but no starting structure put a second electron into the first one's distortion).", "At a charge of +1, it has 6 O at 1.91 to 1.96 Å, where Mg had 6 O at 2.09 to 2.12 Å. At a charge of 0, with one unpaired electron and 97% of the atoms' spin on one V, it has 6 O at 1.86 to 1.97 Å, where Mg had 6 O at 2.09 to 2.12 Å.", "At a charge of 0, DD-RSH-CAM leaves a force of 2.1 eV/Å, net of any in the perfect cell, on an atom, so that state might gain up to some tenths of an eV by relaxing. With self-interaction taken out, the study in r²SCAN traps an electron 0.69 eV from the conduction-band bottom, at a charge of 0. Methods can differ by half an eV or more on such a carrier, even on one structure.", "At a charge of −1 the extra electrons spread widely from each of the search's usual starting structures that settled in PBEsol, whose conduction band lies too low. A DX centre isn't ruled out."]}, "run_times": {"this_property": ["Our DFT code, r²SCAN DFPT permittivity and Born charges with their ground state (14 atoms, 128 k-points, further k-points of its own for the field's response): 15 s on 16 vCPUs (AMD EPYC).", "Our DFT code, RPA@r²SCAN dielectric matrix at one q-point with its ground state (14 atoms, 4 k-points, 640 empty bands, 150 eV screening cutoff): 10 s on 16 vCPUs (AMD EPYC).", "Our DFT code, DD-RSH-CAM single point (14 atoms, 180 k-points): 82 s on 16 vCPUs (AMD EPYC).", "Our DFT code, DD-RSH-CAM's screened stand-in single point with band energies (14 atoms, 180 k-points, bands at 3 k-points): 2.9 min on 16 vCPUs (AMD EPYC).", "Our DFT code, r²SCAN single point (14 atoms, 60 k-points): 9 s on 4 vCPUs (AMD EPYC).", "Our DFT code, HSE06 single point with band energies (14 atoms, 180 k-points, bands at 3 k-points): 1.7 min on 16 vCPUs (AMD EPYC).", "Our DFT code, r²SCAN single point with band energies (14 atoms, 180 k-points, bands at 4 k-points): 14 s on 4 vCPUs (AMD EPYC).", "Our DFT code, r²SCAN DFPT Γ-point phonons, permittivity and Born charges with their ground state (14 atoms, 128 k-points, further k-points of its own for the field's response): 36 s on 16 vCPUs (AMD EPYC).", "pydefect, finite-size charge corrections, 21 runs: 2 to 4 s each on 4 vCPUs (AMD EPYC), summing to 52 s.", "Our DFT code, DD-RSH-CAM single point of a supercell, 5 runs (84 atoms, 1 k-point): from 7.6 min to 52 min (spin-polarised) on 4 vCPUs (Intel Xeon), summing to 2.5 h.", "Its runs, timed or not, include those on the perfect crystal, and the semilocal search for the defect's structures."]}}